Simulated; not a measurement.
{"formula": "TiCoPd2", "space_group": "P4/mmm", "property": "magnetocrystalline anisotropy and orbital moments", "method": {"name": "r²SCAN with spin–orbit coupling, in the projected form, by second variation, summed by tetrahedra", "program": "dft", "known_error": "On 20 ferromagnetic metals in our tests, given their measured structures and orders, it had the measured easy direction for 16 and the anisotropy constant within a factor of two for 10, but another order can reverse its sign. r²SCAN has no unique form for spins that can tilt. On 60 random magnets with small cells, in the DFT code but with smearing, older PAW data and coarser k-meshes, the spin–orbit part in its multicollinear form, which we trust less, differed from the projected form's by a median of 21%, and had the other sign for 6. In the projected form, second variation came within 10% of self-consistent runs for 56 of the 58 of those that had both."}, "notes": ["The anisotropy is for 0 K, and includes the dipolar energy. We haven't tested the orbital moments against measurements.", "The remaining notes are on the crystal's structure and ground state.", "r²SCAN puts the magnetic metals Cr, Fe and Co too low in energy beside many of their compounds, so one that has been made can seem unstable, most of all where that element is among its competing phases.", "r²SCAN can give a metal moments that are too large, or that the real one lacks, and can choose the wrong order."], "values": {"anisotropy_constant_MJ_per_m3": 0.46, "anisotropy_energy_meV_per_magnetic_atom": 0.16, "easy_axis": "c", "direction_is_clear_of_the_k_point_error": true, "spin_magnetisation_T": 0.17, "orbital_moments_μB": {"spins along c": {"Ti": -0.017, "Co": 0.067, "Pd": 0.009}, "spins along a": {"Ti": -0.009, "Co": 0.066, "Pd": 0.008}}}, "structure": {"cell": {"a": 3.81, "c": 3.814}, "sites": [["Ti", "1a", 0, 0, 0], ["Co", "1c", 0.5, 0.5, 0], ["Pd", "2e", 0, 0.5, 0.5]], "relaxed_in": "r²SCAN", "starting_structure": "a calculated one from the Alexandria database"}, "ground_state": {"method": "r²SCAN", "program": "dft", "energy_above_hull_meV_per_atom": 83, "magnetic_order": "ferrimagnetic"}, "notes_on_the_results": {"notes": ["Spin–orbit coupling is added to the collinear state by second variation. In r²SCAN the spin moments within atomic spheres are Ti −0.56, Co 1.58, Pd 0.05 μB. The magnetic atoms are taken to be those of Co.", "The easy axis is c. Spins at right angles to it, along a, cost 0.159 meV per magnetic atom more, so K = 0.46 MJ/m³, to within about 0.03 from the k-points and how they are summed.", "In meV per magnetic atom, the energy along a less that along c is made of +0.144 from spin–orbit coupling in second variation with smearing, +0.001 from removing the smearing and +0.014 from the dipolar fields between the atoms (without a sample's shape). Half the change in each element's spin–orbit energy is Ti +0.006, Co +0.090, Pd +0.037. That splits what two elements cause together equally between them, and would add up to the first part if second order were exact.", "Orbital moments are means over a site's atoms, projected on orthogonalised (Löwdin) atomic orbitals, in second variation, and positive where parallel to the atom's spin.", "The anisotropy field 2|K|/M would be 6.7 T and the hardness 4.38, but no field, magnetic hardness or energy product is given as a value where μ₀M is under 0.2 T.", "The dipolar part is summed over the spin density of the run without spin–orbit coupling. It leaves out each atom's field on itself, taking an atom to be all the points that lie nearest to it. With touching spheres as the atoms, it would be +0.015 meV per magnetic atom, in place of +0.014.", "In its projected form, r²SCAN sees the spin density only along the direction that is being tested, so a tilt of the spins away from that direction has no exchange field.", "The finest k-mesh has 5,488 points. The directions' energies are summed on it by tetrahedra, which have no smearing but converge more slowly with the k-mesh. The density, the spin and orbital moments and the elements' shares have a Gaussian smearing of 0.1 eV. The PAW data and the cutoff, of 561 eV, are the defaults of the DFT code."]}, "run_times": {"this_property": ["r²SCAN single point (4 atoms, 686 k-points, spin-polarised): 12 s on 4 vCPUs (Intel Xeon).", "NumPy and SciPy, dipolar sum over the spin density: 1 s on 4 vCPUs (Intel Xeon).", "r²SCAN single point with force-theorem magnetic anisotropy, continued from the converged state (4 atoms, 686 k-points, 5,488-point k-mesh for the non-self-consistent bands, spin-polarised): 76 s on 4 vCPUs (Intel Xeon).", "Together these used 5.9 vCPU-minutes."]}}